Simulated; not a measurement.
{"formula": "Ba2YCu3O6", "space_group": "P4/mmm", "property": "Bader charges", "method": {"name": "r²SCAN, with Bader's analysis of the density", "program": "our DFT code", "known_error": "In our tests on over 100 crystals, our DFT code's and VASP's mean charges of an element differed by 0.01 e in the median, and by about 0.3 e at most, in perchlorates, where our DFT code's match a calculation with all the electrons."}, "notes": ["Sites are numbered by element in the order of the structure's list, and are given only where an element's atoms differ by 0.05 e or more.", "A Bader charge is not an oxidation state: in a salt it's usually smaller, and in an alloy it also counts how the atoms share the space.", "Our own script averages the atoms' charges, and gives any maximum of the density on a bond between two like atoms of a non-metal or metalloid to those atoms.", "The remaining notes are on the crystal's structure and ground state.", "r²SCAN can choose the wrong magnetic order, or give one to a crystal that really has none."], "caution": "The crystal's structure or ground state is in some doubt; see the notes after the results.", "values": {"mean_charges_e": {"Ba": 1.53, "Y": 2.23, "Cu": 0.85, "O": -1.31}, "charges_of_unlike_sites_e": {"Cu1": 0.39, "Cu2": 1.08}, "mean_basin_volumes_Å3": {"Ba": 23.6, "Y": 11.8, "Cu": 13.8, "O": 12.6}}, "structure": {"cell": {"a": 3.841, "c": 11.934}, "sites": [["Ba", "2g", 0, 0, 0.3057], ["Y", "1a", 0, 0, 0], ["Cu", "1d", 0.5, 0.5, 0.5], ["Cu", "2h", 0.5, 0.5, 0.1346], ["O", "2h", 0.5, 0.5, 0.3495], ["O", "4i", 0, 0.5, 0.1203]], "relaxed_in": "r²SCAN", "starting_structure": "a calculated one from the Materials Project"}, "ground_state": {"method": "r²SCAN", "program": "our DFT code", "energy_above_hull_meV_per_atom": 0, "magnetic_order": "antiferromagnetic"}, "notes_on_the_results": {"notes": ["The remaining notes are on the crystal's structure and ground state.", "Without a U, the gap in r²SCAN of a compound with moments on an open d shell can be several times too narrow."]}, "run_times": {"this_property": ["Our DFT code, r²SCAN single point with Bader charges (24 atoms, 100 k-points, spin-polarised): 16 s on 16 vCPUs (AMD EPYC)."]}}